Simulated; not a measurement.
{"formula": "Er2Co(SO4)2(TeO3)2", "space_group": "P-1", "property": "electric field gradients and quadrupole couplings", "method": {"name": "r²SCAN+U (U = 2.3 eV on Co)", "program": "our DFT code", "known_error": "In our tests on 74 crystals, none a known magnet or with a U, 83 quadrupole couplings lay typically 10% from the measured ones, but small ones can be far off, and in four salts with nearly degenerate d orbitals Fe's Mössbauer splittings were mostly 1.6 to 3 times too large."}, "notes": ["The gradients are for atoms at rest. Vzz is the tensor's principal value of largest size. A coupling is the size of eQVzz/h, for the isotope's tabulated quadrupole moment Q (Stone, IAEA, INDC(NDS)-0833, 2021). A site's number counts its element's sites in the structure's order.", "Spin–orbit coupling is left out, which can move the gradients at and beside Te. In our tests it moved some heavy elements' by next to nothing, and Bi's in Bi₂Se₃ by over half.", "The gradients are those of the magnetic state, whose order, uneven filling of the orbitals or slight distortion can give a site a gradient or an asymmetry that the structure's symmetry forbids. Where it makes a site's atoms differ, the largest is given. An NQR line leaves out the hyperfine field of that order, which would split it.", "Any hyperfine field from the 4f moments of Er is left out.", "The remaining notes are on the crystal's structure and ground state.", "Er is calculated as trivalent, with its 4f electrons held in the core, so their moment and levels are left out. Its PAW file is pslibrary's, regenerated with an added f projector that was set by agreement with VASP.", "VASP's runs for spin–orbit coupling didn't start from the ground state's filling of the orbitals, and with a U they may have ended in others.", "In our tests on oxides, the gap in r²SCAN with a U missed measured ones by 0.5 eV on average, and was about as often too wide as too narrow.", "The ground state's values with spin–orbit coupling are our DFT code's without it, plus the changes that VASP finds in r²SCAN+U, since our DFT code can't add it with our PAW files that hold 4f electrons in the core.", "r²SCAN+U can choose the wrong magnetic order, or give one to a crystal that really has none."], "caution": "Some of these results are doubtful; see the notes after them.", "structure": {"cell": {"a": 5.228, "b": 7.756, "c": 8.041, "alpha": 64.59, "beta": 72.86, "gamma": 85.71}, "sites": [["Er", "2i", 0.0779, 0.2517, 0.5186], ["Co", "1a", 0, 0, 0], ["Te", "2i", 0.4856, 0.7243, 0.1637], ["S", "2i", 0.2369, 0.7555, 0.7469], ["O", "2i", 0.0978, 0.5939, 0.7522], ["O", "2i", 0.1331, 0.7735, 0.9295], ["O", "2i", 0.179, 0.9269, 0.5849], ["O", "2i", 0.2474, 0.5585, 0.3983], ["O", "2i", 0.2516, 0.9215, 0.1723], ["O", "2i", 0.2746, 0.1957, 0.7458], ["O", "2i", 0.4728, 0.2692, 0.2893]], "relaxed_in": "r²SCAN+U (U = 2.3 eV on Co)", "starting_structure": "a calculated one from the Materials Project"}, "values": {"sites": {"Er": {"Vzz_1e21_V_per_m2": null}, "Co": {"Vzz_1e21_V_per_m2": 10.5, "asymmetry": 0.39, "Vzz_axis": "at 66° to its shortest bond (to O)", "isotope": "59Co", "quadrupole_coupling_size_MHz": 106, "highest_NQR_line_MHz": 22.4}, "Te": {"Vzz_1e21_V_per_m2": -49.3, "asymmetry": 0.12}, "S": {"Vzz_1e21_V_per_m2": 1.7, "asymmetry": 0.68, "isotope": "33S", "quadrupole_coupling_size_MHz": 2.85, "highest_NQR_line_MHz": 1.53}, "O1": {"Vzz_1e21_V_per_m2": 12.7, "asymmetry": 0.14, "isotope": "17O", "quadrupole_coupling_size_MHz": 7.88, "highest_NQR_line_MHz": 2.36}, "O2": {"Vzz_1e21_V_per_m2": 13.6, "asymmetry": 0.15, "isotope": "17O", "quadrupole_coupling_size_MHz": 8.43, "highest_NQR_line_MHz": 2.52}, "O3": {"Vzz_1e21_V_per_m2": 13.1, "asymmetry": 0.2, "isotope": "17O", "quadrupole_coupling_size_MHz": 8.1, "highest_NQR_line_MHz": 2.41}, "O4": {"Vzz_1e21_V_per_m2": 10.0, "asymmetry": 0.07, "isotope": "17O", "quadrupole_coupling_size_MHz": 6.21, "highest_NQR_line_MHz": 1.86}, "O5": {"Vzz_1e21_V_per_m2": 10.3, "asymmetry": 0.26, "isotope": "17O", "quadrupole_coupling_size_MHz": 6.35, "highest_NQR_line_MHz": 1.88}, "O6": {"Vzz_1e21_V_per_m2": 9.77, "asymmetry": 0.57, "isotope": "17O", "quadrupole_coupling_size_MHz": 6.05, "highest_NQR_line_MHz": 1.72}, "O7": {"Vzz_1e21_V_per_m2": 13.7, "asymmetry": 0.1, "isotope": "17O", "quadrupole_coupling_size_MHz": 8.49, "highest_NQR_line_MHz": 2.54}}}, "ground_state": {"method": "r²SCAN+U", "program": "our DFT code", "energy_above_hull_meV_per_atom": 0, "magnetic_order_without_4f_moments": "ferromagnetic", "kind_of_order_is_decided_in_this_method": false}, "notes_on_the_results": {"notes": ["In 10²¹ V/m², Vzz comes out as −5.47 (asymmetry 0.95) at Er. That isn't given as a value, since the 4f electrons are frozen as a round shell, which leaves out their own gradient.", "By Löwdin's projections, Co's d orbitals hold 7.22 electrons, and dxy + dx²−y² − (dxz + dyz)/2 − dz² is +0.37, with z along the axis of Vzz. These counts move charge from anions to cations, so they compare only between sites with like neighbours, and to about 0.03 electron. A positive imbalance makes Vzz more positive, but uneven p orbitals, which aren't counted, often outweigh it.", "Where the asymmetry is near 1, Vzz's sign and axis say little.", "The remaining notes are on the crystal's structure and ground state.", "The magnetic order is undecided, since the lowest states are too close to rank with confidence.", "The electrons with a U may settle in several states, and this is the lowest that a search found in this cell."]}, "run_times": {"this_property": ["Our DFT code, r²SCAN+U single point with electric field gradients (21 atoms, 160 k-points, spin-polarised): 81 s on 16 vCPUs (AMD EPYC).", "Our DFT code, r²SCAN+U single point (21 atoms, 160 k-points, spin-polarised): 98 s on 16 vCPUs (AMD EPYC).", "Together these used 48 vCPU-minutes."]}}